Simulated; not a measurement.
{"material": "amorphous Al₆₀Ti₄₀ oxide", "nominal_atomic_percent": {"Al": 22.22, "O": 62.96, "Ti": 14.81}, "how_its_cells_were_made": "The learned potential PET-MAD-S 1.6 cooled 6 melts of about 99 atoms (starting temperature 3000 to 3500 K) at 65 to 77 K/ps, with its pressure corrected to DFT's, to 45% of their starting temperature, and then to 300 K in a few ps. VASP, in r²SCAN+rVV10 without spin, then relaxed each glass's atoms and volume at 0 K. Springs kept the hot anions from pairing. So fast a quench leaves more disorder than a real glass has, and the composition may really crystallise or unmix.", "cell": "Number 6 of 6. One cell's values scatter about the glass's.", "atoms_in_the_cell": {"Al": 22, "O": 61, "Ti": 14}, "structure": {"method": "A learned potential's quench, last relaxed in r²SCAN+rVV10 by our DFT code.", "cubic_cell_side_angstrom": 10.091, "positions_angstrom": {"Al": [[8.01, 5.65, 6.56], [9.04, 5.17, 9.27], [2.62, 0.42, 8.74], [3.69, 2.81, 7.32], [1.09, 1.6, 6.14], [8.12, 8.06, 2.66], [2.65, 5.67, 3.94], [1.41, 8.02, 2.78], [2.97, 0.23, 3.8], [10.06, 9.34, 0.38], [5.87, 2.31, 6.0], [7.55, 3.27, 3.68], [9.96, 7.34, 5.16], [2.05, 3.14, 2.5], [9.49, 5.66, 2.33], [6.93, 1.66, 1.26], [4.85, 3.05, 3.14], [4.15, 2.59, 0.31], [6.5, 5.42, 1.5], [4.71, 9.71, 0.78], [0.98, 6.82, 9.91], [9.08, 7.98, 7.76]], "O": [[5.05, 4.55, 0.49], [1.97, 4.72, 5.27], [5.11, 6.55, 1.87], [6.06, 2.4, 4.31], [4.08, 9.36, 2.42], [5.2, 5.7, 8.22], [4.93, 3.86, 6.34], [1.14, 8.13, 1.07], [5.49, 0.05, 8.2], [1.63, 7.42, 4.59], [6.45, 0.04, 0.62], [0.49, 3.37, 6.58], [6.52, 8.29, 3.36], [3.07, 9.08, 7.79], [4.4, 1.41, 6.34], [9.05, 9.41, 1.94], [4.23, 6.4, 4.59], [8.4, 3.25, 5.33], [1.39, 9.81, 3.05], [2.75, 4.17, 7.93], [1.11, 4.74, 3.03], [3.88, 9.04, 4.87], [6.42, 9.95, 5.49], [8.26, 6.46, 8.08], [7.43, 4.9, 0.01], [3.59, 4.37, 2.99], [7.21, 1.66, 7.05], [0.56, 8.12, 6.75], [7.55, 4.19, 7.57], [6.97, 2.37, 9.69], [8.9, 4.37, 3.33], [2.72, 3.52, 0.85], [5.24, 2.12, 1.65], [8.06, 9.43, 7.94], [0.62, 2.17, 1.74], [5.16, 7.76, 6.93], [8.46, 8.08, 5.88], [0.66, 2.21, 4.33], [1.15, 0.4, 9.68], [8.93, 0.83, 10.08], [6.65, 5.84, 5.53], [9.71, 7.29, 3.33], [2.74, 6.78, 2.5], [9.04, 0.11, 4.47], [9.61, 1.08, 6.83], [4.74, 2.84, 8.75], [3.23, 1.95, 3.36], [9.88, 8.1, 9.28], [7.88, 6.49, 1.93], [6.34, 4.2, 2.76], [10.02, 5.62, 0.67], [2.86, 6.67, 6.97], [2.77, 6.35, 9.86], [8.09, 1.89, 2.57], [9.59, 5.68, 5.71], [9.54, 3.34, 8.99], [4.62, 8.26, 9.85], [1.91, 0.15, 5.49], [3.68, 0.85, 10.09], [2.24, 1.71, 7.61], [0.53, 5.77, 8.44]], "Ti": [[3.57, 5.47, 1.21], [2.23, 8.48, 6.14], [4.83, 7.8, 3.29], [4.97, 9.59, 6.46], [0.18, 2.0, 10.04], [6.14, 4.16, 8.94], [1.65, 5.17, 7.12], [7.0, 0.59, 8.89], [5.04, 5.83, 6.18], [4.1, 7.28, 8.51], [8.14, 9.97, 6.08], [9.78, 0.82, 3.04], [8.83, 2.8, 7.12], [0.16, 4.02, 4.67]]}}, "density": {"method": "The volume that VASP's r²SCAN+rVV10 gave after the learned potential's quench.", "known_error": "It was 4% from the measured density (root mean square) in 45 oxide glasses and dense films.", "g_per_cm3": 3.62}, "thermal_conductivity": {"method": "Calculated by the harmonic theory of Allen and Feldman, in r²SCAN+rVV10 without spin, by our plane-wave PAW DFT code. That relaxed the cell's atoms again at its volume, to 0.003 eV/Å, and found its force constants by perturbation theory, at 500 eV and Γ. They were interpolated to 4×4×4 wavevectors, with the long-ranged forces of the Born charges. A mode's diffusivity sums its couplings to the others by the heat flux, and we gave that sum's delta function a Gaussian's standard deviation of 1.5 meV, which is four spacings of the lower half of the modes. The modes have Bose–Einstein statistics, and the structure is frozen at every temperature. Anharmonicity, the long free paths of sound waves, any electrons' heat and a film's interfaces are left out.", "known_error": "It usually reads low, and it failed its check on films. For about 55 bulk oxide glasses at room temperature, it gave a median 0.8 of the measured value, and 0.65 to 1.1 for eight in ten. About a quarter of those were measured as diffusivities, which we multiplied by our own heat capacities. For 19 oxide and nitride films the median was 0.8 too, but that range was 0.5 to 1.6, and it predicted the changes between one laboratory's films no better than assuming none. In–Zn and In–Ga–Zn oxides read 0.45 to 0.75, and no oxide of Hf or Zr could be checked. Other temperatures are nearly unchecked, and the cold values can be much lower still, as Si₃N₄'s was at 100 K.", "at_300_k_w_per_m_k": 1.43, "along_x_y_and_z_at_300_k_w_per_m_k": [1.4, 1.46, 1.42], "by_temperature_w_per_m_k": {"100 K": 0.553, "150 K": 0.87, "200 K": 1.12, "250 K": 1.3, "300 K": 1.43, "400 K": 1.6, "500 K": 1.69, "600 K": 1.75}}, "dielectric_response": {"method": "Perturbation theory in r²SCAN+rVV10 by our DFT code, on a shifted 2×2×2 mesh, with the ions' part from the harmonic modes at Γ. One soft mode can dominate that part in a cell.", "known_error": "These weren't themselves checked against measurements. In 356 oxide cells both constants were a median 2% above those of a method in VASP, whose static constant erred by about 25% against measured oxides. That one was 1.6 to 1.8 times too high for five of nine films with much La or Zr, and only 0.4 to 0.6 of the four highest measured constants, those of Nb₂O₅, SrTa₂O₆, LaLuO₃ and a bismuth borate.", "electronic_dielectric_constant": 4.05, "static_dielectric_constant": 17.5, "mean_born_charges_e": {"Al": 3.05, "O": -2.19, "Ti": 4.72}}, "run_times": ["r²SCAN+rVV10 relaxation, perturbation theory with a field and Allen–Feldman sums in our DFT code (97 atoms): 355 s on 16 vCPUs (AMD EPYC)."]}